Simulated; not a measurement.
{"material": "amorphous SiO₂", "defect": "interstitial H", "method": "These results are calculated by density functional theory, in the hybrid HSE06 unless a key names another functional. The film is modelled by 6 periodic cells, with no surface, which were chosen from 12 for a low energy, a wide gap and few dangling bonds. First the learned potential PET-MAD-S 1.6 quenched them from the melt at about 80 K/ps, with springs to keep hot anions from pairing. r²SCAN then aged each by keeping whichever of over 100 local disturbances lowered it, and r²SCAN+rVV10 relaxed it to zero stress. Plain r²SCAN then relaxed its atoms once more. Each site is a random hollow of a cell. The film only relaxes about the defect, and isn't melted or annealed with it, so an impurity that was there during growth may be bonded otherwise. The search can move the defect by a bond or more, and to another place at each charge. Our plane-wave PAW DFT code relaxed each charge at fixed volume and spin, first in r²SCAN (500 eV) from distorted starts and from the neighbouring charges' structures, and then in HSE06 (450 eV) from the best of those, at the k-point (¼, ¼, ¼), with Γ too for the band edges. Spin–orbit coupling and zero-point motion are left out. Charged cells have Kumagai and Oba's correction, and vertical levels that of Gake et al., both in our own code, with the film's dielectric constants from perturbation theory in r²SCAN, at Γ in one to three of its cells.", "known_error": "In our tests, mostly on vacancies, H and main-group guests in oxides and nitrides, a site's thermodynamic level in HSE06 moved by 0.05 eV in VASP at the same structures (root mean square), by 0.2 in a cell four times as large, and by 0.2 with 60% more starts, which moved a mean of six sites by 0.1. Most hardly moved, and a few by 1 eV or more. Those starts moved HSE06's vertical levels by 0.4 eV, and formation energies in both HSE06 and r²SCAN by 0.2, apart from two sites in Si₃N₄. Where we compared them, HSE06's gaps of such cells lay from about 1.5 eV under measured ones (SiO₂ and AlN) to about 1 over (Nb₂O₅), so whether a level near an edge is in a real film's gap isn't settled.", "check_against_measurements": "In HSE06, eleven vertical levels in amorphous oxides were 0.9 eV from measured absorption, photoemission and detrapping energies (root mean square), which misses our bar of 0.6, though an absorption also has the attraction that these leave out. The error in a change was 1.2 eV, against 2.1 for predicting none. HSE06's thermodynamic levels in two silicate glasses failed against redox potentials in melts: under 80% of pairs were in order, and changes were worse than predicting none. A melt compensates each charge and these cells don't, and the errors follow the defect's charge, by about 1 eV for each unit.", "warnings": ["Some of these results are doubtful; see the notes after them."], "definitions": "A level is the Fermi level at which two relaxed charges are equal in energy, whatever barrier lies between them. A vertical level keeps the atoms of its first charge, and has no attraction between electron and hole. Each method's edges are its own highest filled and lowest empty levels of the same cell with nothing added. They can be tail states, and they and the film's own traps can lie on the miscoordinated atoms that a fast quench leaves. U is the level at which a charge gains an electron less that at which it loses one. It is given only at sites where every carrier is on or beside the defect, so its mean needn't be the difference of the mean levels. A carrier counts as spread if under about half of it lies in a sphere of 15 atoms' volume. So small a cell can't hold a shallow, hydrogen-like state. A state with no unpaired electron is spin-restricted. Each method has its own state of each charge, which is the lowest that it found, except that one with a spread carrier has to be 0.7 eV lower to count, and one with a carrier trapped elsewhere 0.5 eV. Charges that weren't tried can be lower, as the film itself can trap further carriers. A bond is any contact within 0.45 Å of the covalent radii's sum that no third atom bridges at over 80°. Formation energies have the Fermi level at the method's own valence edge, and exchange atoms with H₂ molecules. They leave out what the glass itself gained, where undoing the defect shows a gain. An atom's spin or share is that in its Voronoi cell.", "charges_tried": ["+1", "0", "−1"], "site": "11 of 12", "place_angstrom": [10.24, 8.3, 10.28], "the_host_cells_atoms_by_number_of_bonds_in_r2scan": {"O": {"2": 72}, "Si": {"4": 36}}, "structure_before_relaxing_made_from_the_r2scan_host": {"lattice_angstrom": [[11.877, -0.06, -0.297], [-0.068, 11.385, -0.465], [-0.317, -0.476, 11.243]], "positions_angstrom": {"O1": [5.76, 6.25, 10.24], "O2": [6.48, -0.36, 7.38], "O3": [9.84, 4.15, 0.96], "O4": [4.8, 6.81, 7.69], "O5": [5.25, 3.54, -0.12], "O6": [11.4, 9.49, 7.95], "O7": [1.22, 1.02, 10.57], "O8": [0.94, 4.47, 8.99], "O9": [3.06, 2.71, 9.34], "O10": [4.76, 6.53, 3.7], "O11": [6.75, 5.13, 1.15], "O12": [8.39, 1.08, 6.36], "O13": [3.46, 5.29, 9.33], "O14": [11.2, 0.19, 5.59], "O15": [4.84, 10.05, 8.8], "O16": [8.43, 9.53, -0.23], "O17": [0.31, 7.93, 6.27], "O18": [10.52, 5.15, 7.31], "O19": [1.69, 4.62, 3.09], "O20": [1.73, 10.85, 5.32], "O21": [11.64, 9.66, 3.37], "O22": [7.74, 4.56, 10.16], "O23": [7.79, 10.16, 4.8], "O24": [3.38, 1.71, 6.04], "O25": [1.14, 8.69, 1.66], "O26": [3.09, -0.08, 7.99], "O27": [7.16, 10.96, 9.42], "O28": [11.54, 10.78, 1.01], "O29": [11.13, 3.67, 3.34], "O30": [5.88, 9.14, 3.41], "O31": [1.48, 3.14, 5.09], "O32": [8.21, 7.13, 0.59], "O33": [2.55, 6.49, 1.58], "O34": [5.38, 1.32, 9.15], "O35": [4.0, 4.14, 4.92], "O36": [0.9, 0.68, 3.74], "O37": [10.39, 8.42, 1.27], "O38": [9.08, 2.22, 2.79], "O39": [0.43, 2.06, 1.6], "O40": [10.5, 5.2, 9.89], "O41": [5.85, 4.47, 8.34], "O42": [8.43, 3.48, 5.41], "O43": [0.14, 6.98, 8.76], "O44": [8.76, 6.06, 5.4], "O45": [2.18, 11.55, 1.0], "O46": [9.72, 10.61, 9.69], "O47": [0.37, 5.49, 5.24], "O48": [2.37, 10.06, 9.78], "O49": [11.27, 2.87, 10.47], "O50": [2.61, 6.65, 6.09], "O51": [4.87, 4.12, 2.52], "O52": [2.78, 4.05, 7.15], "O53": [8.74, 4.79, 3.16], "O54": [9.83, 7.63, 7.18], "O55": [2.08, 3.88, 0.6], "O56": [8.58, 0.67, 0.89], "O57": [3.46, 8.61, 2.96], "O58": [8.94, 10.24, 7.17], "O59": [8.21, 9.15, 2.38], "O60": [2.93, 8.65, 7.65], "O61": [7.23, 0.16, 3.11], "O62": [4.5, 8.36, 5.51], "O63": [6.49, 4.88, 4.53], "O64": [12.04, 5.45, 0.88], "O65": [10.86, 0.6, 8.24], "O66": [10.53, 2.55, 6.63], "O67": [8.22, 3.13, 7.99], "O68": [8.02, 5.79, 7.86], "O69": [1.38, 7.4, 3.87], "O70": [1.12, 1.52, 7.31], "O71": [4.06, 1.26, -0.15], "O72": [6.72, 2.42, 1.75], "Si73": [2.38, 0.64, 6.76], "Si74": [1.17, 6.89, 5.38], "Si75": [8.08, 4.83, 4.62], "Si76": [5.0, 4.93, 3.92], "Si77": [8.91, 2.57, 6.63], "Si78": [0.38, 11.02, 4.43], "Si79": [1.68, 5.13, 1.58], "Si80": [2.34, -0.01, 11.17], "Si81": [4.96, 5.73, 8.9], "Si82": [11.41, 1.22, 6.86], "Si83": [0.97, 2.71, 0.21], "Si84": [2.16, 7.78, 2.51], "Si85": [0.64, 4.23, 4.26], "Si86": [2.52, 4.12, 8.73], "Si87": [3.27, 9.99, 8.44], "Si88": [7.87, 1.35, 2.16], "Si89": [11.62, 9.34, 1.76], "Si90": [11.41, 7.98, 7.39], "Si91": [5.91, 3.77, 1.33], "Si92": [10.19, 10.55, 8.15], "Si93": [8.62, 11.03, -0.79], "Si94": [7.47, 4.44, 8.57], "Si95": [5.99, -0.18, 8.91], "Si96": [4.7, 8.15, 3.91], "Si97": [9.28, 6.15, 6.92], "Si98": [3.75, 7.59, 6.74], "Si99": [-0.37, 5.43, 8.9], "Si100": [9.73, 3.69, 2.53], "Si101": [0.83, 0.6, 2.14], "Si102": [4.27, 1.99, 10.14], "Si103": [7.25, 6.03, -0.09], "Si104": [7.87, 10.96, 6.2], "Si105": [8.8, 8.56, 1.0], "Si106": [10.65, 4.21, 11.17], "Si107": [7.23, 10.04, 3.3], "Si108": [2.95, 3.27, 5.77], "H109": [10.24, 8.3, 10.28]}}, "gap_in_hse06_ev": 7.45, "gap_in_r2scan_ev": 6.3, "levels": [{"charges": "+1/0", "above_valence_edge_in_hse06_ev": 4.83, "below_conduction_edge_in_hse06_ev": 2.62, "above_valence_edge_in_r2scan_ev": 3.88, "notes_on_hse06": ["Here the spin changes on the atoms beside the H, and hardly on the H itself."]}, {"charges": "0/−1", "above_valence_edge_in_hse06_ev": 4.04, "below_conduction_edge_in_hse06_ev": 3.41, "above_valence_edge_in_r2scan_ev": 3.14, "notes_on_hse06": ["Here the spin changes on the atoms beside the H, and hardly on the H itself."]}, {"charges": "+1/−1", "above_valence_edge_in_hse06_ev": 4.43, "below_conduction_edge_in_hse06_ev": 3.02, "above_valence_edge_in_r2scan_ev": 3.51}], "vertical_levels": [{"from_charge": "0", "to_charge": "+1", "above_valence_edge_in_hse06_ev": 1.79, "below_conduction_edge_in_hse06_ev": 5.66}, {"from_charge": "0", "to_charge": "−1", "above_valence_edge_in_hse06_ev": 7.37, "below_conduction_edge_in_hse06_ev": 0.08}, {"from_charge": "−1", "to_charge": "0", "above_valence_edge_in_hse06_ev": 1.42, "below_conduction_edge_in_hse06_ev": 6.03}], "u_by_charge_in_hse06_ev": {"0": -0.78}, "states_in_hse06": [{"charge": "+1", "unpaired_electrons": 0, "carriers": "on or beside the defect", "lowest_of_the_charges_tried_at_fermi_levels": "below 4.43 eV", "formation_energy_in_hse06_ev": -2.76, "formation_energy_in_r2scan_ev": -1.82, "correction_included_in_hse06_ev": 0.45, "bonds_of_the_added_H": "O at 0.97 Å", "other_minima": [{"uncorrected_energy_over_this_in_hse06_ev": 0.22, "unpaired_electrons": 0}], "unpaired_electrons_tried_in_either_method": [0], "starts": {"HSE06": 2, "r²SCAN": 32}, "largest_force_ev_per_angstrom": 0.039, "relaxed_positions_of_atoms_that_moved_over_0.15_angstrom": {"H109": [12.68, 7.32, 9.11]}}, {"charge": "0", "unpaired_electrons": 1, "carriers": "on or beside the defect", "formation_energy_in_hse06_ev": 2.07, "formation_energy_in_r2scan_ev": 2.05, "bonds_of_the_added_H": "O at 0.96 Å", "atoms_with_most_spin": [{"atom": "Si107", "spin": 0.63, "from_the_added_atom_angstrom": 2.9, "bonds": "O at 1.62, O at 1.62, O at 1.64 Å"}], "other_minima": [{"uncorrected_energy_over_this_in_hse06_ev": 0.21, "unpaired_electrons": 1}], "unpaired_electrons_tried_in_either_method": [1], "starts": {"HSE06": 2, "r²SCAN": 30}, "largest_force_ev_per_angstrom": 0.007, "relaxed_positions_of_atoms_that_moved_over_0.15_angstrom": {"O3": [9.88, 4.48, 0.94], "O10": [4.31, 6.2, 4.01], "O11": [6.64, 5.39, 1.1], "O12": [8.25, 1.0, 6.28], "O16": [8.36, 9.74, 0.07], "O20": [1.59, 10.7, 5.44], "O23": [7.64, 9.98, 4.86], "O24": [3.24, 1.51, 6.09], "O26": [2.91, -0.13, 8.14], "O29": [11.19, 3.9, 3.27], "O30": [6.19, 8.04, 3.77], "O32": [8.32, 7.2, 0.38], "O35": [4.1, 3.68, 4.87], "O38": [9.29, 2.42, 2.6], "O39": [0.52, 2.1, 1.75], "O42": [8.32, 3.4, 5.3], "O45": [2.3, 11.64, 1.16], "O46": [9.68, 10.42, 9.65], "O48": [2.4, 10.07, 9.98], "O50": [2.51, 6.62, 6.28], "O56": [8.74, 0.96, 0.65], "O57": [3.7, 8.5, 2.96], "O59": [8.29, 8.85, 2.53], "O60": [2.88, 8.62, 7.82], "O61": [7.41, 0.58, 2.92], "O62": [4.32, 8.33, 5.57], "O64": [12.18, 5.55, 0.85], "O66": [10.39, 2.47, 6.56], "O69": [1.55, 7.44, 3.92], "O72": [6.93, 2.74, 1.5], "Si73": [2.22, 0.52, 6.86], "Si76": [4.92, 4.71, 3.95], "Si77": [8.77, 2.49, 6.54], "Si80": [2.4, 0.04, 11.31], "Si87": [3.21, 9.98, 8.58], "Si88": [8.06, 1.67, 1.91], "Si91": [5.92, 3.95, 1.23], "Si96": [4.65, 7.78, 4.08], "Si100": [9.81, 3.94, 2.47], "Si106": [10.77, 4.34, 11.17], "Si107": [7.07, 9.38, 3.46], "Si108": [2.92, 3.07, 5.77], "H109": [6.09, 11.58, 13.9]}}, {"charge": "−1", "unpaired_electrons": 0, "lowest_of_the_charges_tried_at_fermi_levels": "above 4.43 eV", "formation_energy_in_hse06_ev": 6.11, "formation_energy_in_r2scan_ev": 5.19, "correction_included_in_hse06_ev": 0.45, "bonds_of_the_added_H": "Si at 1.48 Å", "other_minima": [{"uncorrected_energy_over_this_in_hse06_ev": 1.29, "unpaired_electrons": 0}], "unpaired_electrons_tried_in_either_method": [0], "starts": {"HSE06": 2, "r²SCAN": 25}, "largest_force_ev_per_angstrom": 0.049, "relaxed_positions_of_atoms_that_moved_over_0.15_angstrom": {"O3": [9.87, 4.32, 0.94], "O10": [4.46, 6.31, 3.83], "O20": [1.62, 10.76, 5.39], "O23": [7.51, 10.18, 4.74], "O24": [3.29, 1.58, 6.06], "O29": [11.18, 3.82, 3.28], "O30": [6.19, 8.43, 3.56], "O35": [4.08, 3.88, 4.93], "O38": [9.27, 2.29, 2.66], "O50": [2.57, 6.6, 6.23], "O58": [8.85, 10.21, 7.05], "O59": [8.05, 9.27, 2.25], "O61": [7.57, 0.29, 3.18], "O72": [6.89, 2.46, 1.69], "Si88": [8.04, 1.37, 2.14], "Si92": [10.09, 10.54, 8.03], "Si96": [4.75, 7.93, 3.95], "Si104": [7.73, 10.93, 6.11], "Si107": [6.93, 10.03, 3.2], "H109": [5.26, 10.02, 14.04]}}], "notes_on_the_results": {"warnings": ["HSE06 often shares a hole between two O in silica, as at five of our six sites of Al there, where spin resonance finds it on one."]}}